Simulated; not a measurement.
{"formula": "Cu3VTe3Se", "space_group": "R3m", "property": "surface energy and band edges", "of": {"face": "(0 0 0 1)", "terminations": ["V, with 3 Te at 0.86 Å beneath it as cut", "3 Cu, with Se at 0.64 Å beneath it as cut"]}, "method": {"name": "r²SCAN on a slab, with HSE06 for the band edges that are marked so", "program": "dft", "known_error": "In our tests on ten faces, ionisation energies were on average 0.4 eV off in HSE06 and 0.8 in r²SCAN, and up to 1.1 and 1.7 too low (MgO), and seven faces' affinities 0.3 and 0.4 eV off on average, and up to 0.9 and 1.2; the surface energy is untested."}, "notes": ["The band edges given are the crystal's own.", "The surface stress is rough: in our test on one face of a metal, it went from 0.8 to 1.9 N/m with the mesh and the thickness.", "The slab's two sides differ, so its energy and stress are their means, and any pair of numbers is in the order of the terminations.", "The slab is bare and stoichiometric. A learned potential (PET-OMat) chose its cut and starting positions, from which r²SCAN relaxed it, with its middle held. A reconstruction may have been missed.", "The values leave out spin–orbit coupling.", "The remaining notes are on the crystal's structure and ground state.", "r²SCAN puts Cu's and Ag's filled d levels too high, so such a compound's gap is typically 0.6 to 1.1 eV too narrow, and can close."], "caution": "Some of these results are doubtful; see the notes after them.", "structure": {"cell": {"a": 8.174, "c": 10.265}, "sites": [["Cu", "9b", 0.1638, 0.8362, 0], ["V", "3a", 0, 0, 0.1662], ["Te", "9b", 0.1704, 0.8296, 0.2496], ["Se", "3a", 0, 0, 0.9379]], "relaxed_in": "r²SCAN", "starting_structure": "a calculated one from the Materials Project", "slab": {"atoms": 40, "thickness_A": 17.1, "surface_cell": {"a": 8.17, "b": 8.17, "gamma": 120.0}}}, "values": {"mean_surface_energy_J_per_m2": 0.57, "ionisation_energy_eV": [4.26, 5.43], "electron_affinity_eV": [3.61, 4.77], "ionisation_energy_hse06_eV": [4.1, 6.06], "electron_affinity_hse06_eV": [3.0, 4.96], "work_function_eV": [4.4, 5.56], "mean_tensile_surface_stress_averaged_over_directions_N_per_m": 0.2, "outer_atoms_move_out_from_slab_middle_A": [{"V": -0.16}, {"Cu": -0.53}]}, "ground_state": {"method": "r²SCAN", "program": "dft", "energy_above_hull_meV_per_atom": 2, "magnetic_order": "none"}, "notes_on_the_results": {"notes": ["The slab has next to no gap, because its faces have states of their own or charge passes between them. Moments or a larger reconstruction could open a gap and lower the energy.", "In the slab's middle the Fermi level lies 0.1 eV under the crystal's gap. In a thick crystal, charge would pass between the face and the inside and bend the bands, so the ionisation energy and the affinity may be too low by about as much.", "HSE06 was run on a mesh that is coarse for a slab with no gap, so its band edges are less sure.", "HSE06 changes the step in potential across the face by 0.5 eV, far more than usual, so its band edges are less sure.", "The cut breaks 5.2 Cu–Te (2.56 Å) and 1.7 V–Se (2.34 Å) bonds per nm², besides 5.2 Cu–V (2.88 Å) contacts, for the two new faces together."]}, "run_times": {"this_property": ["The learned potential PET-OMat, first guess at the structure, which DFT may not use (8 atoms): 8 s on 4 vCPUs (AMD EPYC).", "The learned potential PET-OMat, screening and relaxations of candidate slabs, 3 runs (at most 128 atoms): from 49 s (1 face) to 3.9 min (12 faces) on 16 vCPUs (AMD EPYC), summing to 5.7 min.", "r²SCAN single point, 16 runs: from 12 s (16 atoms, 96 k-points) to 3.3 min (64 atoms, 16 k-points, cell with vacuum) on 16 vCPUs, summing to 19 min.", "r²SCAN single point, 7 runs: from 28 s (8 atoms, 150 k-points) to 1.8 min (8 atoms, 931 k-points) on 4 vCPUs (Intel Xeon), summing to 6.7 min.", "r²SCAN relaxation in a fixed cell, 9 runs (cell with vacuum): from 36 s (40 atoms, 25 k-points, 4 steps) to 1.9 min (64 atoms, 9 k-points, 5 steps) on 16 vCPUs, summing to 9.6 min.", "r²SCAN single point with band energies, 4 runs (cell with vacuum): from 2.4 min (40 atoms, 49 k-points, bands at 7 k-points) to 4.7 min (40 atoms, 20 k-points, bands at 29 k-points) on 16 vCPUs, summing to 12 min.", "r²SCAN single point with band energies (8 atoms, 108 k-points, bands at 1 k-point): 13 s on 4 vCPUs (Intel Xeon).", "HSE06 single point with band energies (8 atoms, 108 k-points, bands at 5 k-points): 59 s on 16 vCPUs (AMD EPYC).", "HSE06 single point (8 atoms, 108 k-points): 55 s on 16 vCPUs (AMD EPYC).", "HSE06 single point, 4 runs (cell with vacuum): from 78 s (24 atoms, 9 k-points) to 4.7 min (48 atoms, 4 k-points) on 16 vCPUs, summing to 11 min.", "Together these used 16 vCPU-hours.", "These runs were for 5 cuts of its faces together."]}}